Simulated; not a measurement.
{"formula": "Sc3NiPd2Ga3", "space_group": "P-62m", "property": "plasma frequency and Fermi velocity", "method": {"name": "r²SCAN", "program": "The DFT code and BoltzTraP2 26.3.1", "known_error": "In our tests on 28 metals, its plasma frequencies missed the measured ones by 13% in the median and were mostly too high, most of all in the magnets Fe and FeSn, at 1.7 and 2.6 times the measured."}, "notes": ["BoltzTraP2 interpolated the bands from 1960 irreducible k-points. The sums over the Fermi surface are at 300 K, without spin–orbit coupling. The plasma frequency is Drude's, unscreened. All electrons are taken to have one mean free path λ, which isn't calculated. Correlations that make electrons heavier are left out."], "values": {"plasma_frequency_eV": 3.76, "rms_fermi_velocity_1e5_m_per_s": 3.11, "resistivity_times_mean_free_path_1e-16_ohm_m2": 13.0, "lowest_plasma_frequency_eV": 3.12, "highest_plasma_frequency_eV": 4.79, "resistivity_times_mean_free_path_along_best_axis_1e-16_ohm_m2": 8.37, "resistivity_times_mean_free_path_along_worst_axis_1e-16_ohm_m2": 18.0}, "structure": {"cell": {"a": 7.18, "c": 3.335}, "sites": [["Sc", "3f", 0.3963, 0, 0], ["Ni", "1a", 0, 0, 0], ["Pd", "2d", "1/3", "2/3", 0.5], ["Ga", "3g", 0.7437, 0, 0.5]], "relaxed_in": "r²SCAN", "starting_structure": "a calculated one from the Open Quantum Materials Database"}, "ground_state": {"method": "r²SCAN", "program": "dft", "energy_above_hull_meV_per_atom": 0, "magnetic_order": "none"}, "notes_on_the_results": {"notes": ["The plasma frequency is 3.12 eV in the ab plane and 4.79 along c, with a root mean square of 3.76. On their own k-mesh, these sums have 0.93 states per eV and atom at the Fermi level.", "The resistivity times λ is 18.0 × 10⁻¹⁶ Ω m² in the ab plane and 8.37 along c, with a harmonic mean of 13.0."]}, "run_times": {"this_property": ["r²SCAN single point with band energies, 2 runs (9 atoms, 432 k-points): 29 s (bands at 64 k-points) and 42 s (bands at 132 k-points) on 4 vCPUs (AMD EPYC).", "r²SCAN single point with band energies, 8 runs (9 atoms, 432 k-points): from 17 s (bands at 294 k-points) to 37 s (bands at 980 k-points) on 16 vCPUs (AMD EPYC), summing to 3.1 min.", "BoltzTraP2, band interpolation and Boltzmann transport, 5 runs (9 atoms, 6 bands): from 4 s (64 irreducible k-points) to 56 s (1,960 irreducible k-points) on 4 vCPUs (AMD EPYC), summing to 80 s.", "Together these used 59 vCPU-minutes."]}}